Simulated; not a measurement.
{"material": "amorphous SiO₂/largely crystalline HfO₂ with an oxide layer of 50% Gd and 50% Sm, at 3.6×10¹⁴ cations/cm²", "family": "thinner and thicker dipole layers between amorphous silica and largely crystalline hafnia", "design": {"dopant": "Sm", "codopant": "Gd", "share": 50, "cations": 4}, "added_cations_1e14_per_cm2": {"Gd": 1.81, "Sm": 1.81}, "method": "Learned potentials made this structure. NEP89 quenched the two films, and PET-MAD relaxed them, and then, with every mass set to 25 u, melted the middle of the stack at 5000 K, held it at 3200 K for 4.5 ps, cooled it to 1400 K in 9 ps and then to 100 K, and relaxed it. r²SCAN in VASP at 420 eV (PAW, Γ point, dipole correction) then relaxed it for up to 12 steps, towards 0.12 eV/Å. Atoms tagged 0 stayed where the potentials put them, and those tagged 2 moved as one body. A threshold shift is the vacuum step of a blank, which is the same stack with a layer of HfO₂, less this stack's. The learned potential is poor for open 4f shells, so it melted Y in place of Gd, and only the DFT relaxation tells the two apart. There Gd is trivalent, with its 4f electrons held in the core, so their levels are left out of the gap. The learned potential is poor for open 4f shells, so it melted Y in place of Sm, and only the DFT relaxation tells the two apart. There Sm is trivalent, with its 4f electrons held in the core, so their levels are left out of the gap. Our DFT code has no PAW file of Eu, Gd or Yb with 4f in the core, so VASP calculated these cells. The undoped ones are our DFT code's. The blank's layer has as many cations as this one. What HSE06 adds to the blank is taken from a blank with eight. No cell was tested for whether bonds still join the silica to the hafnia.", "check_against_measurements": "At this dose the method failed its check. With La, Al and Y, mean shifts from the blank were 0.165 V off, where predicting no shift gives 0.166, though the three came out in the measured order. From the stack with no layer, which wasn't the check's zero, they were 0.05 V off. The measured values were interpolated or scaled from other doses, and the other elements and quantities are unchecked at this one. Measured with Gd alone, in other stacks: about −0.35 V from a cap of unknown dose, though +0.11 V without the gate's silicon overlayer (Caraveo-Frescas et al., Applied Physics Letters, 2012). No measured shift was compared for Sm.", "limits": "There is no silicon channel, gate metal or fixed charge, and the layer was put at the interface by hand. The potentials have no explicit long-range electrostatics. PET-MAD's energies favour large dipoles more than r²SCAN's do, so it probably exaggerates differences between layers. The slab's free faces can set its gap. The melt's height is fixed by an assumed volume for each oxide, which the added thickness mostly repeats.", "note": "This is one small glass. Its step scatters from glass to glass by 0.6 to 1.2 V, depending on the layer, so only the mean of many is a prediction. A state's shares are of its weight inside VASP's PAW spheres, and another division would give other shares.", "caution": "Some of these results are doubtful; see the notes after them.", "zero_of_the_shifts": "The blank only adds HfO₂ to HfO₂, which should shift nothing, yet its vacuum step lies 0.21 ± 0.05 V from that of the stack with no layer, for an unknown cause. So the zero of these shifts is unsure by about that much, and those from the blank were mostly more negative than the measured ones.", "threshold_shift_of_all_cells_V": {"mean": -0.301, "standard_error": 0.076, "cells": 128, "mean_from_the_stack_with_no_layer": -0.088}, "r2SCAN": {"vacuum_step_hafnia_less_silica_eV": -0.974, "slab_gap_eV": 4.338, "highest_filled_state_shares": {"O": 0.94, "Si": 0.01, "Hf": 0.02, "Gd": 0.03, "Sm": 0.0}, "lowest_empty_state_shares": {"O": 0.15, "Si": 0.0, "Hf": 0.85, "Gd": 0.0, "Sm": 0.0}, "threshold_shift_V": -0.369, "largest_force_left_eV_per_angstrom": 0.109, "dopants": {"Gd": {"effective_coordination_number": 5.76, "oxygen_bond_angstrom": 2.333, "share_of_its_oxygens_on_Si": 0.54, "share_of_its_oxygens_on_Hf": 0.77}, "Sm": {"effective_coordination_number": 4.23, "oxygen_bond_angstrom": 2.255, "share_of_its_oxygens_on_Si": 0.75, "share_of_its_oxygens_on_Hf": 0.38}}, "Si_O_Si_bridges": 43, "oxygens_on_one_Si": 10, "O_O_bonds": 0}, "structure_from_the_learned_potentials": {"cell_angstrom": [10.5, 10.5, 28.0], "elements": "O O O O O Si Si O Si Si Si O Si Si O O O Si O Si Si O O Si Si Si O O O O O Si O O O O O O O O Si O O O Si O O O O O O O O Si O O O Si Si O Si Si Si O Si O Si O O O O O Hf O O O Hf O Hf O O O O O O O Hf O O O Hf Hf O O O O Hf O O O O O O Hf Hf O Hf O Hf O O Hf O O Hf Hf O O Hf O Hf O Hf O Hf O Hf O O Hf O Hf O O Hf O O O O O O O Hf Hf O Gd Sm O Sm O O O O Gd", "tags": "1010110000001111001011010011000100110011101000010101110010110100101101102112222212121122122122212121111111122221112221122112111222121212212112111111111111", "positions_angstrom": [[9.686, 7.254, 10.137], [6.463, 9.793, 5.3], [8.461, 6.288, 12.164], [7.145, 3.904, 5.681], [4.668, 3.485, 13.959], [9.284, 0.793, 9.026], [5.062, 9.721, 6.138], [4.737, 3.018, 6.224], [2.286, 0.317, 6.218], [1.471, 7.931, 7.487], [6.609, 5.971, 8.574], [3.157, 4.156, 7.954], [2.182, 5.703, 11.781], [9.676, 5.96, 11.132], [1.358, 8.234, 9.108], [2.812, 4.421, 12.498], [5.326, 6.929, 8.199], [5.747, 4.28, 6.416], [2.835, 7.049, 12.403], [3.699, 2.698, 7.414], [0.104, 8.584, 10.095], [4.468, 2.553, 11.388], [3.79, 0.089, 5.582], [3.662, 3.047, 12.734], [8.681, 3.822, 6.249], [6.807, 9.943, 8.568], [9.781, 9.911, 9.713], [6.114, 7.541, 11.934], [4.597, 8.189, 6.029], [6.177, 4.528, 7.967], [0.676, 4.201, 8.593], [3.723, 1.853, 10.089], [8.748, 3.639, 7.869], [8.982, 10.395, 5.361], [0.55, 5.802, 11.963], [6.772, 5.799, 10.166], [1.889, 9.407, 6.93], [8.011, 6.479, 7.853], [9.765, 2.144, 9.771], [7.658, 0.78, 8.968], [2.16, 4.195, 9.221], [4.516, 2.015, 8.633], [0.864, 2.15, 15.548], [9.978, 0.842, 7.578], [9.97, 1.032, 5.962], [5.452, 10.163, 7.678], [8.366, 7.775, 5.538], [2.362, 2.79, 9.994], [2.732, 6.909, 7.235], [0.724, 8.828, 11.57], [0.962, 0.732, 5.354], [5.103, 9.742, 12.366], [3.331, 0.328, 10.319], [6.463, 9.105, 11.65], [9.45, 2.54, 5.602], [2.49, 1.681, 7.092], [6.244, 5.094, 12.767], [7.912, 9.303, 5.879], [6.882, 6.152, 11.743], [6.408, 9.269, 10.005], [9.066, 6.73, 6.593], [5.548, 4.83, 14.208], [4.341, 6.862, 6.89], [4.889, 5.607, 5.984], [4.628, 10.099, 13.96], [9.337, 5.275, 5.911], [9.751, 3.635, 9.134], [7.806, 9.546, 12.347], [0.046, 7.358, 6.923], [2.418, 5.495, 10.165], [9.299, 4.626, 10.323], [7.828, 9.237, 7.513], [9.562, 9.354, 21.16], [1.733, 2.624, 18.334], [1.718, 5.575, 18.332], [0.175, 0.604, 20.88], [6.894, 7.604, 22.251], [5.742, 2.354, 22.69], [4.303, 2.352, 21.17], [2.934, 9.345, 22.632], [9.198, 9.339, 18.909], [0.49, 5.854, 22.696], [4.881, 8.955, 15.073], [5.743, 5.857, 22.69], [2.964, 9.764, 13.685], [9.324, 2.29, 19.065], [6.894, 4.104, 22.256], [2.933, 5.849, 22.644], [3.807, 9.314, 18.9], [0.176, 4.102, 20.883], [9.559, 2.354, 21.162], [2.788, 7.4, 18.606], [2.897, 0.602, 20.685], [5.422, 4.102, 20.874], [2.934, 2.344, 22.649], [4.209, 5.868, 19.015], [9.561, 5.854, 21.159], [4.144, 2.328, 19.103], [0.49, 2.351, 22.7], [7.004, 2.576, 17.975], [9.185, 0.652, 16.945], [3.827, 7.418, 16.911], [6.433, 4.507, 15.537], [1.422, 0.815, 14.266], [0.151, 6.099, 17.13], [9.185, 7.597, 16.873], [10.313, 9.385, 17.079], [5.424, 7.6, 20.864], [4.305, 5.85, 21.169], [2.9, 7.59, 20.684], [8.181, 2.358, 22.628], [7.858, 7.599, 18.474], [2.668, 1.914, 13.213], [6.883, 5.575, 18.257], [1.642, 7.599, 22.269], [1.641, 4.099, 22.276], [8.15, 4.104, 20.671], [4.233, 4.096, 16.963], [5.365, 5.851, 16.9], [8.15, 0.608, 20.671], [6.891, 0.605, 22.253], [9.323, 5.972, 19.022], [2.882, 0.779, 18.543], [8.181, 9.355, 22.62], [3.106, 4.067, 18.576], [1.079, 7.993, 17.846], [7.773, 0.622, 18.42], [2.898, 4.092, 20.692], [0.491, 9.352, 22.697], [4.307, 9.35, 21.162], [0.451, 9.513, 15.124], [1.643, 0.6, 22.271], [1.208, 6.409, 15.533], [0.178, 7.605, 20.875], [8.216, 4.089, 18.548], [5.742, 9.354, 22.683], [8.182, 5.858, 22.623], [3.936, 0.574, 16.91], [8.152, 7.602, 20.668], [6.42, 7.636, 16.964], [6.654, 9.346, 18.786], [5.42, 0.604, 20.868], [0.066, 2.177, 17.31], [5.268, 9.346, 17.16], [6.534, 0.337, 16.798], [2.958, 7.438, 14.776], [9.735, 9.298, 13.196], [9.746, 4.144, 17.139], [2.948, 9.164, 11.5], [1.102, 0.265, 17.81], [10.498, 0.675, 13.026], [4.676, 6.068, 14.792], [5.163, 1.007, 14.377], [5.451, 2.212, 16.184]]}, "structure_after_r2SCAN": {"cell_angstrom": [10.5, 10.5, 28.0], "elements": "O O O O O Si Si O Si Si Si O Si Si O O O Si O Si Si O O Si Si Si O O O O O Si O O O O O O O O Si O O O Si O O O O O O O O Si O O O Si Si O Si Si Si O Si O Si O O O O O Hf O O O Hf O Hf O O O O O O O Hf O O O Hf Hf O O O O Hf O O O O O O Hf Hf O Hf O Hf O O Hf O O Hf Hf O O Hf O Hf O Hf O Hf O Hf O O Hf O Hf O O Hf O O O O O O O Hf Hf O Gd Sm O Sm O O O O Gd", "tags": "1010110000001111001011010011000100110011101000010101110010110100101101102112222212121122122122212121111111122221112221122112111222121212212112111111111111", "positions_angstrom": [[9.723, 7.217, 10.127], [6.463, 9.793, 5.3], [8.485, 6.287, 12.16], [7.145, 3.904, 5.681], [4.692, 3.413, 13.892], [9.303, 0.77, 9.04], [5.062, 9.721, 6.138], [4.737, 3.018, 6.224], [2.286, 0.317, 6.218], [1.471, 7.931, 7.487], [6.609, 5.971, 8.574], [3.157, 4.156, 7.954], [2.178, 5.59, 11.805], [9.692, 5.924, 11.125], [1.388, 8.22, 9.104], [2.758, 4.278, 12.488], [5.326, 6.929, 8.199], [5.747, 4.28, 6.416], [2.876, 6.902, 12.419], [3.699, 2.698, 7.414], [0.131, 8.557, 10.102], [4.483, 2.51, 11.342], [3.79, 0.089, 5.582], [3.67, 2.943, 12.703], [8.681, 3.822, 6.249], [6.807, 9.943, 8.568], [9.817, 9.876, 9.688], [6.128, 7.505, 11.918], [4.597, 8.189, 6.029], [6.177, 4.528, 7.967], [0.676, 4.201, 8.593], [3.709, 1.827, 10.067], [8.748, 3.639, 7.869], [8.982, 10.395, 5.361], [0.549, 5.732, 11.966], [6.803, 5.798, 10.15], [1.889, 9.407, 6.93], [8.011, 6.479, 7.853], [9.782, 2.128, 9.771], [7.672, 0.757, 8.998], [2.16, 4.175, 9.217], [4.516, 2.015, 8.633], [1.003, 1.971, 15.434], [9.978, 0.842, 7.578], [9.97, 1.032, 5.962], [5.452, 10.163, 7.678], [8.366, 7.775, 5.538], [2.348, 2.762, 9.97], [2.732, 6.909, 7.235], [0.799, 8.738, 11.555], [0.962, 0.732, 5.354], [5.18, 9.734, 12.259], [3.304, 0.3, 10.23], [6.517, 9.056, 11.587], [9.45, 2.54, 5.602], [2.49, 1.681, 7.092], [6.278, 5.014, 12.686], [7.912, 9.303, 5.879], [6.907, 6.12, 11.728], [6.398, 9.188, 9.947], [9.066, 6.73, 6.593], [5.594, 4.741, 14.13], [4.341, 6.862, 6.89], [4.889, 5.607, 5.984], [4.693, 10.032, 13.85], [9.337, 5.275, 5.911], [9.754, 3.618, 9.132], [7.888, 9.486, 12.211], [0.046, 7.358, 6.923], [2.432, 5.456, 10.18], [9.286, 4.601, 10.319], [7.828, 9.237, 7.513], [9.686, 9.218, 20.983], [1.88, 2.487, 18.152], [1.864, 5.441, 18.154], [0.298, 0.468, 20.704], [7.017, 7.468, 22.074], [5.866, 2.218, 22.513], [4.426, 2.216, 20.994], [3.058, 9.21, 22.456], [9.34, 9.196, 18.785], [0.614, 5.719, 22.519], [5.024, 8.889, 14.944], [5.866, 5.722, 22.513], [3.057, 9.645, 13.562], [9.46, 2.159, 18.905], [7.018, 3.969, 22.079], [3.056, 5.713, 22.467], [3.949, 9.182, 18.757], [0.299, 3.966, 20.707], [9.683, 2.218, 20.986], [2.923, 7.263, 18.462], [3.021, 0.467, 20.508], [5.546, 3.966, 20.698], [3.057, 2.209, 22.472], [4.338, 5.736, 18.854], [9.684, 5.718, 20.982], [4.277, 2.197, 18.924], [0.614, 2.216, 22.523], [7.15, 2.438, 17.863], [9.324, 0.486, 16.809], [3.975, 7.332, 16.795], [6.534, 4.427, 15.421], [1.484, 0.627, 14.148], [0.265, 5.948, 17.006], [9.319, 7.478, 16.74], [10.473, 9.245, 17.015], [5.548, 7.464, 20.688], [4.429, 5.714, 20.993], [3.024, 7.454, 20.508], [8.305, 2.222, 22.451], [7.987, 7.461, 18.314], [2.698, 1.772, 13.114], [7.034, 5.452, 18.097], [1.766, 7.464, 22.093], [1.764, 3.963, 22.099], [8.274, 3.968, 20.494], [4.336, 4.008, 16.822], [5.477, 5.751, 16.79], [8.274, 0.472, 20.494], [7.015, 0.469, 22.077], [9.455, 5.829, 18.862], [3.016, 0.649, 18.394], [8.305, 9.219, 22.444], [3.219, 3.932, 18.419], [1.212, 7.835, 17.726], [7.911, 0.489, 18.266], [3.021, 3.956, 20.515], [0.615, 9.216, 22.52], [4.431, 9.215, 20.985], [0.704, 9.334, 15.094], [1.766, 0.464, 22.095], [1.248, 6.261, 15.384], [0.302, 7.469, 20.699], [8.353, 3.955, 18.392], [5.866, 9.218, 22.507], [8.306, 5.722, 22.446], [4.045, 0.406, 16.761], [8.276, 7.466, 20.492], [6.552, 7.51, 16.816], [6.807, 9.21, 18.621], [5.544, 0.468, 20.692], [0.198, 2.029, 17.176], [5.406, 9.218, 17.021], [6.662, 0.215, 16.664], [2.992, 7.399, 14.701], [9.74, 9.004, 13.264], [9.886, 3.994, 17.003], [3.092, 8.96, 11.276], [1.214, 0.136, 17.748], [10.477, 0.446, 13.033], [4.742, 5.984, 14.716], [5.186, 0.956, 14.259], [5.554, 2.111, 16.094]]}, "notes_on_the_results": {"known_limit": "Where our DFT code holds a lanthanide's 4f shell in the core, it uses pslibrary's PAW files with an added f projector. That projector was set by agreement with VASP, so a repeat in VASP isn't wholly independent. "}, "run_times": ["melt and quench of 2 cells with the learned potential PET-MAD, 64 runs (154 atoms): 2,703 to 4,880 s each on 4 vCPUs (AMD EPYC).", "r²SCAN relaxation in VASP, 128 runs (154 atoms): 825 to 3,685 s each on 16 vCPUs (AMD EPYC, Intel Xeon).", "HSE06 single point in VASP, 4 runs (154 atoms): 1,452 to 1,565 s each on 16 vCPUs (AMD EPYC)."]}